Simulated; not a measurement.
{"formula": "Cs2LiPuCl6", "space_group": "Fm-3m", "property": "magnetic ground state among collinear orders", "method": {"name": "r²SCAN+rVV10", "program": "dft", "known_error": "On compounds of Ce, Yb and the actinides in our tests, it told rightly whether a magnet has a net moment or is an antiferromagnet in 29 of 41, and gave moments to 30 of 43 that have no magnetic order."}, "notes": ["The moments are spins alone, and a site's is that within a sphere whose radius is about 0.4 of its atom's shortest bond.", "The values with spin–orbit coupling rest on a further run, with no atom moved and the spins started along c. All the others leave it out. A small change in an actinide's spin doesn't show that the coupling matters little.", "A partly filled 5f shell has several states in r²SCAN, and a calculation can end in one that is up to 0.1 eV per atom above the lowest, with another gap and another ranking of the magnetic orders.", "The moments on plutonium are the spins alone, without the orbital moment, which opposes the spin and is usually as large or larger. The real moments on plutonium, and their order, may be quite different, or they may vanish. With five 5f electrons plutonium's real moment is about 1 μB at most, and with six it is zero, so a larger spin here doesn't mean a larger real moment.", "r²SCAN puts the filled 5f levels of plutonium too high and the empty ones too low, so the real gap may be much wider than r²SCAN's, as it was by 1.5 to 2 eV in our tests of three dioxides.", "With spin–orbit coupling a gap in r²SCAN+rVV10 is usually too narrow, so it needn't be nearer the real one than the gap without."], "caution": "Some of these results are doubtful; see the notes after them.", "values": {"magnetic_order": "ferromagnetic", "kind_of_order_is_decided_in_this_method": false, "net_moment_μB_per_formula_unit": 5.0, "magnetisation_T": 0.2, "site_moments_μB": {"Pu": 4.66}, "with_spin_orbit": {"sizes_of_spin_moments_μB": {"Pu": 4.5}, "net_spin_moment_μB_per_formula_unit": 4.85}, "without_it_on_the_same_k_points": {"sizes_of_spin_moments_μB": {"Pu": 4.66}, "net_spin_moment_μB_per_formula_unit": 5.0}, "list_of_orders_from_another_structure_or_filling": [{"order": "parallel spins", "energy_meV_per_magnetic_atom": 0}, {"order": "spins opposed in all of the Pu–Pu pairs at 7.40 Å", "energy_meV_per_magnetic_atom": 0.7}, {"order": "spins opposed in half of the Pu–Pu pairs at 7.40 Å", "energy_meV_per_magnetic_atom": 0.7}]}, "structure": {"cell": {"a": 10.51}, "sites": [["Cs", "8c", 0.25, 0.25, 0.25], ["Li", "4a", 0, 0, 0], ["Pu", "4b", 0.5, 0.5, 0.5], ["Cl", "24e", 0.2432, 0, 0]], "relaxed_in": "r²SCAN+rVV10", "starting_structure": "a calculated one from the Alexandria database"}, "ground_state": {"method": "r²SCAN+rVV10", "program": "dft", "energy_above_hull_meV_per_atom": 0}, "notes_on_the_results": {"notes": ["Opposed spins lay about as low or lower in the rougher runs, and that order may not have been relaxed in the structure by which parallel spins then gained, so the kind of order isn't decided.", "By their coarse meshes of k-points, the list's energies can be several meV off.", "The runs in the list of orders had another structure, spin state or filling of the orbitals than the ground state, so their energies don't measure the coupling of its spins.", "The spins lie 7.4 Å or more apart and hardly couple, so they would be paramagnetic at all but the lowest temperatures.", "This is the lowest state found from ten collinear starts. The list's distances and energies, per Pu, are from rougher runs with fewer k-points, on one structure close to the final one. With the full k-points, the best other state lies 0.7 meV per Pu higher. Its orbitals stay ordered only under a strain of 1.5%, more than they cause, so that was kept, and its energy is a little above its minimum.", "Parallel spins gain 544 meV per Pu on leaving the crystal's symmetry, under which the electrons share a degenerate level's orbitals equally. That comes from filling some of those orbitals rather than others, together with the distortion, and mostly from the filling if the atoms hardly move.", "Spin–orbit coupling, which the search of orders leaves out, splits an f shell's levels by itself, so the real crystal may gain nothing by distorting.", "A distortion to a lower symmetry strains the crystal by up to 1.5%, which is averaged out in the structure that is given. Before that averaging, Pu has 6 Cl (2 at 2.66 and 4 at 2.72 Å)."]}}